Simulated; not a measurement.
{"formula": "La2CrNpS6", "space_group": "P2_1/c", "property": "Mössbauer parameters", "of": {"nucleus": "237Np"}, "method": {"name": "r²SCAN", "program": "dft", "known_error": "In our tests its isomer shifts missed 6 measured ones by 6 mm/s on average, of a range of 92."}, "notes": ["The parameters are for atoms at rest. They are calculated with harder PAW data than usual. Velocities are for the γ ray of 59.54 keV. The coupling is eQVzz, for the ground level's tabulated quadrupole moment Q of +3886 mb (Stone, IAEA, INDC(NDS)-0833, 2021).", "The isomer shift is against NpAl₂, from the density at the nucleus by a straight line that is fitted to the measured shifts of 6 sites. So few sites, of which only one is in a metal, make the known error itself unsure. The one of Np(VI) was missed by 16 mm/s when it was left out of the fit. We haven't compared this nucleus's calculated couplings with measured ones.", "Spin–orbit coupling is left out, which can move the gradients at and beside Np. In our tests it moved some heavy elements' by next to nothing, and Bi's in Bi₂Se₃ by over half.", "The gradients are those of the magnetic state, whose order, uneven filling of the orbitals or slight distortion can give a site a gradient or an asymmetry that the structure's symmetry forbids.", "The remaining notes are on the crystal's structure and ground state.", "A partly filled 5f shell has several states in r²SCAN, and a calculation can end in one that is up to 0.1 eV per atom above the lowest, with another gap and another ranking of the magnetic orders.", "The ground state's moments on neptunium are the spins alone, without the orbital moments that spin–orbit coupling brings. The real moments on neptunium, and their order, may be quite different, or they may vanish.", "r²SCAN puts the filled 5f levels of neptunium too high and the empty ones too low, so the real gap may be much wider than r²SCAN's.", "With spin–orbit coupling a gap in r²SCAN is usually too narrow, so it needn't be nearer the real one than the gap without.", "r²SCAN can choose the wrong magnetic order, or give one to a crystal that really has none."], "structure": {"cell": {"a": 6.654, "b": 7.231, "c": 11.637, "beta": 123.21}, "sites": [["La", "4e", 0.2136, 0.0921, 0.7475], ["Cr", "2a", 0, 0, 0], ["Np", "2d", 0.5, 0, 0.5], ["S", "4e", 0.105, 0.2025, 0.4386], ["S", "4e", 0.2435, 0.6778, 0.4419], ["S", "4e", 0.3546, 0.0363, 0.232]], "relaxed_in": "r²SCAN", "starting_structure": "a calculated one from the Alexandria database"}, "values": {"sites": {"Np": {"isomer_shift_mm_per_s": 14, "quadrupole_coupling_mm_per_s": null}}}, "ground_state": {"method": "r²SCAN", "program": "dft", "energy_above_hull_meV_per_atom": 49, "magnetic_order": "ferromagnetic"}, "notes_on_the_results": {"notes": ["At Np the calculation gives a quadrupole coupling eQVzz of −19.62 mm/s, from Vzz = −10.0 at 46° to its shortest bond (to S) and η = 0.53, with Vzz in 10²¹ V/m².", "No quadrupole coupling is given as a value, since the f shell may be partly filled, and this calculation can't be relied on for which of its orbitals are filled.", "No hyperfine field is given, since at Np it usually comes mostly from the 5f electrons' orbital moment, which needs spin–orbit coupling."]}, "run_times": {"this_property": ["r²SCAN single point with electric field gradients (20 atoms, 100 k-points, spin-polarised, 800 eV cutoff): 4.6 min on 16 vCPUs (Intel Xeon)."]}}